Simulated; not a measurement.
{"formula": "Sr2MgSb2", "space_group": "Cmc2_1", "property": "point defect", "of": {"defect": "Sr on Mg's site"}, "method": {"name": "HSE06 supercell at one k-point, with the atoms held where r²SCAN+rVV10 left them after a search in PBEsol, and corrected for its size", "program": "VASP 6.6.1, with our DFT code for the band gap and the permittivities, and pydefect 0.10.1 for the correction"}, "notes": ["Charges from +2 to −2 were calculated, in a supercell of 50 atoms whose images lie 12.2 Å apart. There, at one mean-value k-point, away from Γ, VASP relaxed 15 defect structures with PBEsol, and then, with r²SCAN+rVV10, the best at each charge that the defect held. A relaxation stops, often at its first step in the second functional, once it is predicted to gain under 4 meV more in the first or 8 meV in the second, and that gain is counted. One that runs out of steps may have up to 50 meV left. The size correction (after Kumagai and Oba) uses a static permittivity of 13.9 to 14.4 by axis.", "An electron that might trap itself beside it wasn't sought. Only the nearest neighbours are listed, so longer bonds may be left out.", "The remaining notes are on the crystal's structure and ground state.", "Without spin–orbit coupling, a narrow gap in r²SCAN+rVV10 of a compound of Sb, Te, Hg or Tl can be too wide as well as too narrow.", "With spin–orbit coupling a gap in r²SCAN+rVV10 is usually too narrow, so it needn't be nearer the real one than the gap without."], "structure": {"cell": {"a": 4.766, "b": 17.834, "c": 7.938}, "sites": [["Sr", "4a", 0, 0.0293, 0], ["Sr", "4a", 0, 0.2027, 0.3264], ["Mg", "4a", 0, 0.4051, 0.1545], ["Sb", "4a", 0, 0.1713, 0.7423], ["Sb", "4a", 0, 0.4364, 0.7891]], "relaxed_in": "r²SCAN+rVV10", "starting_structure": "a calculated one, made by putting other elements into a structure from the Materials Project or the Crystallography Open Database and relaxing it with the learned potential PET-OMat"}, "values": {"host_band_gap_eV": 1.36, "stable_charges": [0], "transition_levels": []}, "ground_state": {"method": "r²SCAN+rVV10", "program": "our DFT code", "energy_above_hull_meV_per_atom": 0, "magnetic_order": "none"}, "notes_on_the_results": {"notes": ["VASP then ran HSE06 on one of the defect's structures and on the perfect cell, with the atoms held. Those are the states that were stable in r²SCAN or might become so, and the hybrid hasn't tested any other charge. The valence-band top is the perfect cell's highest level, moved by r²SCAN's step from its k-point to the true top, and the gap of 1.4 eV is HSE06's by our DFT code. These values leave out spin–orbit coupling, which narrows the ground state's gap by 0.16 eV.", "The defect is neutral at every Fermi level, with no level found in the gap. No positive state was found to be stable in the gap. No negative state was found to be stable in the gap.", "Counting from the valence-band top, the study from r²SCAN+rVV10's energies, in the same gap, has no level in the gap.", "At a charge of 0, it has 4 Sb at 3.06 to 3.21 Å and 2 Sr at 3.65 Å, where Mg had 4 Sb at 2.83 to 3.02 Å and 2 Sr at 3.48 Å."], "on_the_method": {"known_error": "This sort of defect wasn't checked systematically, but donors' levels deeper than 0.1 eV were 0.3 eV from measured ones on average, and anion vacancies' 0.5 eV."}}, "run_times": {"this_property": ["Our DFT code, r²SCAN single point, 2 runs (10 atoms): 13 s (36 k-points) and 25 s (144 k-points) on 4 vCPUs (AMD EPYC).", "Our DFT code, r²SCAN single point with band energies, 3 runs (10 atoms, 36 k-points): from 17 s (bands at 11 k-points) to 43 s (bands at 62 k-points) on 4 vCPUs (AMD EPYC), summing to 80 s.", "Our DFT code, HSE06 single point with band energies (10 atoms, 48 k-points, bands at 2 k-points): 97 s on 16 vCPUs (Intel Xeon).", "Our DFT code, r²SCAN single point with band energies (10 atoms, 72 k-points, bands at 4 k-points): 14 s on 4 vCPUs (Intel Xeon).", "Our DFT code, r²SCAN DFPT Γ-point phonons, permittivity and Born charges with their ground state (10 atoms, 80 k-points, 270-point k-mesh for the density and further k-points of its own for the field's response): 3.3 min on 16 vCPUs (Intel Xeon).", "pydefect, finite-size charge corrections, 12 runs: 2 to 4 s each on 4 vCPUs, summing to 33 s.", "Its runs, timed or not, include those on the perfect crystal, and the semilocal search for the defect's structures."]}}